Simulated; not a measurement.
{"formula": "La4Pd3Al", "space_group": "Pmm2", "property": "relaxed structure and formation energy", "method": {"name": "r²SCAN", "program": "dft", "known_error": "On alloys and other crystals with few anions or none in our tests, it missed measured formation enthalpies by 0.05 eV per atom and volumes by 1.5% on average. Its competing phases and elements may have used any of our builds. Put on one zero, their energies agreed within 0.13 meV per atom in nine of ten, but about one magnetic run in fifty ended in another state."}, "notes": ["A learned potential took the relaxation's first steps, and DFT finished it. No distortion of lower symmetry was looked for, except any that an order of spins or orbitals brings, so the crystal may be unstable against one.", "The hull is built from a list of measured and predicted phases of these elements, in the same method. Most of those were relaxed by a learned potential and then loosely by DFT, which in a few left the potential's cell as it was.", "In our tests the cohesive energies of 22 transition metals missed by 0.4 eV per atom on average, and a compound carries its elements' errors in proportion.", "The states at the Fermi level are averaged over about 0.1 eV.", "A label such as La1 counts that element's sites, in the structure's order.", "The formation energy is relative to double hcp La, fcc Pd (ferromagnetic in r²SCAN, unlike the real metal; the moments lower that metal by about 10 meV per Pd atom) and fcc Al.", "Our list of phases has no other structure of this formula, so none was compared."], "structure": {"cell": {"a": 4.026, "b": 4.588, "c": 11.524}, "sites": [["La", "1a", 0, 0, 0], ["La", "1b", 0, 0.5, 0.2907], ["La", "1c", 0.5, 0, 0.5141], ["La", "1d", 0.5, 0.5, 0.7727], ["Pd", "1a", 0, 0, 0.7245], ["Pd", "1b", 0, 0.5, 0.5576], ["Pd", "1c", 0.5, 0, 0.215], ["Al", "1d", 0.5, 0.5, 0.0765]], "relaxed_in": "r²SCAN", "before_relaxation": {"source": "a calculated one from the Alexandria database", "space_group": "Pmm2", "cell": {"a": 4.038, "b": 4.585, "c": 11.521}, "sites": [["La", "1a", 0, 0, 0], ["La", "1b", 0, 0.5, 0.2908], ["La", "1c", 0.5, 0, 0.5138], ["La", "1d", 0.5, 0.5, 0.7761], ["Pd", "1a", 0, 0, 0.7254], ["Pd", "1b", 0, 0.5, 0.5579], ["Pd", "1c", 0.5, 0, 0.2166], ["Al", "1d", 0.5, 0.5, 0.0765]]}}, "values": {"formation_energy_eV_per_atom": -0.704, "energy_above_hull_meV_per_atom": 46, "cohesive_energy_eV_per_atom": 4.66, "band_gap_eV": 0.0, "states_at_fermi_level_per_eV_per_atom": 0.77, "unenhanced_sommerfeld_coefficient_mJ_per_K2_per_mol_of_atoms": 1.81, "density_g_per_cm3": 7.04, "volume_Å3_per_atom": 26.61, "magnetic_order": "none", "dimensions_of_bonding": 3, "is_polar": true, "nearest_neighbours_Å": {"Pd–Al": 2.79, "Pd–Pd": 2.99, "La–Pd": 3.08}, "neighbours": {"La1": "3 Pd (1 at 3.18 and 2 at 3.19 Å), 4 Al at 3.18 Å and 8 La (4 at 4.02, 2 at 4.03 and 2 at 4.06 Å)", "La2": "5 Pd (1 at 3.08 and 4 at 3.17 Å), 2 Al at 3.18 Å and 8 La (4 at 3.99, 2 at 4.03 and 2 at 4.06 Å)", "La3": "7 Pd (4 at 3.09, 2 at 3.15 and 1 at 3.45 Å) and 8 La (2 at 3.76, 4 at 3.99 and 2 at 4.03 Å)", "La4": "6 Pd (4 at 3.10 and 2 at 3.19 Å), 1 Al at 3.50 Å and 8 La (2 at 3.76, 4 at 4.02 and 2 at 4.03 Å)", "Pd1 and Pd2": "2 Pd at 2.99 Å and 7 La at 3.08 to 3.19 Å", "Pd3": "2 Al at 2.79 Å (110° apart) and 7 La (4 at 3.17, 2 at 3.19 and 1 at 3.45 Å)", "Al": "2 Pd at 2.79 Å (110° apart) and 7 La (6 at 3.18 and 1 at 3.50 Å)"}, "lowest_mixture_of_other_formulas": [{"formula": "LaPd", "space_group": "Cmcm", "share_of_atoms": 0.75, "formation_energy_eV_per_atom": -0.844, "structure_is_from": "the Materials Project"}, {"formula": "LaAl", "space_group": "Cmcm", "share_of_atoms": 0.25, "formation_energy_eV_per_atom": -0.466, "structure_is_from": "the Materials Project"}], "energy_above_that_mixture_meV_per_atom": 46}, "notes_on_the_results": {"notes": ["No lower state came from starting with parallel or opposed spins. The first, coarse run had moments, which died in the relaxation."]}, "run_times": {"relaxation_and_ground_state": ["The learned potential PET-MAD, first guess at the structure, which DFT may not use (8 atoms): 17 s on 4 vCPUs (AMD EPYC).", "r²SCAN single point, 9 runs (8 atoms): from 15 s (168 k-points, light settings) to 39 s (180 k-points, spin-polarised, light settings) on 4 vCPUs (AMD EPYC), summing to 4.5 min.", "r²SCAN single point, 4 runs (16 atoms, spin-polarised, light settings): from 33 s to 57 s (both of those: 96 k-points) on 16 vCPUs (AMD EPYC), summing to 2.8 min.", "r²SCAN relaxation, 3 runs (8 atoms): from 23 s (432 k-points, 4 steps) to 51 s (192 k-points, spin-polarised, 6 steps) on 16 vCPUs (AMD EPYC), summing to 1.9 min.", "r²SCAN single point with band energies (8 atoms, 200 k-points, bands at 198 k-points): 22 s on 16 vCPUs (AMD EPYC).", "Together these used 1.7 vCPU-hours."]}}